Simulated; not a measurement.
{"formula": "NpBr2Cl3", "space_group": "Imm2", "property": "refractive index and optical absorption", "method": {"name": "r²SCAN+rVV10 by independent particles, moved to HSE06's gap, without excitons, local fields, phonons or spin–orbit coupling", "program": "dft", "known_error": "We have no test on magnets, and in our tests on 54 other crystals with direct gaps over 1.2 eV, it missed the refractive index measured below the gap by 3% on average."}, "notes": ["Spin–orbit coupling, which is left out, splits a partly filled f shell, and may change the gap and this spectrum markedly.", "The onsets share the error of HSE06's gap. We have no test on such magnets, and in our tests on four magnetic dioxides of actinides HSE06 missed the measured gap by 0.3 eV on average.", "The remaining notes are on the crystal's structure and ground state.", "A partly filled 5f shell has several states in r²SCAN, and a calculation can end in one that is up to 0.1 eV per atom above the lowest, with another gap and another ranking of the magnetic orders.", "The ground state's moments on neptunium are the spins alone, without the orbital moments that spin–orbit coupling brings. The real moments on neptunium, and their order, may be quite different, or they may vanish.", "r²SCAN puts the filled 5f levels of neptunium too high and the empty ones too low, so the real gap may be much wider than r²SCAN's, as it was by 1.5 to 2 eV in our tests of three dioxides.", "r²SCAN+rVV10 can choose the wrong magnetic order, or give one to a crystal that really has none."], "caution": "Some of these results are doubtful; see the notes after them.", "values": {"refractive_index_at_long_wavelengths": 1.92, "electronic_permittivity": 3.68, "refractive_index_at_589_nm": 2.2, "refractive_index_at_589_nm_by_polarisation": {"along a": 1.85, "along b": 2.33, "along c": 2.38}, "birefringence_at_long_wavelengths": 0.268, "birefringence_at_589_nm": 0.532, "abbe_number": null, "onset_of_direct_absorption_at_1_per_μm_eV": 2.13, "onset_above_band_gap_eV": 0.08, "onset_of_direct_absorption_at_10_per_μm_eV": 2.47, "direct_absorption_at_589_nm_per_μm": 0.42, "efficiency_of_an_ideal_solar_cell_0.5_μm_thick_by_direct_absorption_percent": 18.7}, "structure": {"cell": {"a": 5.363, "b": 7.304, "c": 12.014}, "sites": [["Np", "2a", 0, 0, 0], ["Br", "4d", 0, 0.2516, 0.1551], ["Cl", "2b", 0, 0.5, 0.4973], ["Cl", "4d", 0, 0.242, 0.8579]], "relaxed_in": "r²SCAN+rVV10", "starting_structure": "a calculated one from the Alexandria database"}, "ground_state": {"method": "r²SCAN+rVV10", "program": "dft", "energy_above_hull_meV_per_atom": 138, "magnetic_order": "antiferromagnetic"}, "notes_on_the_results": {"notes": ["Every transition is moved up by 0.88 eV, which makes the least direct gap 2.05 eV, as in HSE06. That is also its band gap.", "The transition across r²SCAN+rVV10's least direct gap is forbidden or nearly so: its Kane energy 2|p|²/m is under 0.01 eV. No transition at that point up to 3.0 eV higher has a mean Kane energy of 1 eV.", "Some polarisation reaches 1 per μm at 2.11 eV, and at 2.57 eV all of them do, a spread of 0.45 eV. By axis, it is first reached at 2.57 eV along a, 2.22 eV along b and 2.11 eV along c.", "Up to 9 eV, the mean ε₂, smoothed by 0.1 eV, has 5 peaks, of which the lowest in energy and the most prominent are 2.4 at 3.6 eV, 2.5 at 4.0 eV, 3.4 at 5.2 eV and 2.6 at 7.7 eV.", "Light of 589 nm lies above the direct gap, so the index there is the real part of a complex one, which we haven't tested and which can change fast with the wavelength. The mean index rises by 0.1094 from 656 to 486 nm, for an Abbe number of 11.0, which doesn't count, since the crystal absorbs at or near those wavelengths.", "Sunlight (AM1.5G) offers 13.5 mA/cm² above the band gap of 2.05 eV, of which a film 500 nm thick on a mirror, with no reflection at its front, absorbs 11.6. With only the radiative loss of a perfect absorber with that gap, a film's efficiency would be 18.7%.", "In a magnet one shift for all transitions is crude, and those within an ion's own shell, which colour many such crystals, are missing. Local fields would lower the index and the absorption most for light polarised perpendicular to its chains. With Np, spin–orbit coupling could lower the edge by anything from almost nothing to about 1.2 eV, and no value from this spectrum is corrected for that. If p, d or f levels of Np form a band edge, spin–orbit coupling mixes them, which can brighten a weak or forbidden transition, though not one that parity forbids, and can shrink the spread between polarisations. r²SCAN+rVV10 misplaces the f levels of Np, so the transitions from or to them are unreliable.", "The order of its spins splits polarisations that the given structure makes alike, so the spread of the onsets is unsure, and the birefringence may owe something to that order."]}, "run_times": {"this_property": ["HSE06 single point with band energies, 2 runs (12 atoms, 18 k-points, bands at 6 k-points, spin-polarised): 5.0 to 7.7 min each on 16 vCPUs (Intel Xeon).", "PBEsol+U single point, 2 runs (12 atoms, 9 k-points, spin-polarised): 7 to 15 s each on 4 vCPUs (AMD EPYC).", "PBEsol+U search for the lowest filling of the orbitals (12 atoms, 9 k-points, spin-polarised, light settings): 40 s on 4 vCPUs (AMD EPYC).", "r²SCAN+rVV10 single point with independent-particle optics, 2 runs (12 atoms, 84 k-points, spin-polarised): 4.0 min (1 k-point for the optics, 46 empty bands) and 16 min (103 empty bands, k·p interpolation between the k-points) on 16 vCPUs (Intel Xeon).", "Together these used 8.9 vCPU-hours."]}}